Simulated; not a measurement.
{"formula": "Ag2HgSnTe2S2", "space_group": "C2", "property": "piezoelectric response", "method": {"name": "r²SCAN+rVV10, from the Berry phases and stresses of strained cells, the Born charges and the vibrations at Γ, at 0 K, with the response to a field in r²SCAN", "program": "dft", "known_error": "In our tests of r²SCAN on three crystals like wurtzite, d₃₃ was 2 to 20% from the measured one, and a soft crystal's coefficients, or those whose electrons' and atoms' parts largely cancel, can be much further off."}, "notes": ["The coefficients are the independent ones of one domain, in Voigt's notation, with x along a and y in the plane of a and b. e is for a held strain, and d for a free crystal.", "The values leave out spin–orbit coupling.", "The remaining notes are on the crystal's structure and ground state.", "The ground state's two gaps alone don't show whether spin–orbit coupling has inverted the bands.", "r²SCAN+rVV10 puts Cu's and Ag's filled d levels too high, so such a compound's gap is typically 0.6 to 1.1 eV too narrow, and can close."], "caution": "Some of these results are doubtful; see the notes after them.", "values": {"largest_longitudinal_e_C_per_m2": null, "largest_longitudinal_d_pC_per_N": null, "largest_shear_d_pC_per_N": null, "size_of_hydrostatic_d_pC_per_N": null, "largest_longitudinal_g_mV_m_per_N": null, "largest_thickness_coupling_k2_percent": null, "largest_shear_thickness_coupling_k2_percent": null, "largest_clamped_film_e31f_C_per_m2": null, "largest_harvesting_figure_GPa": null, "e_C_per_m2": null, "d_pC_per_N": null}, "structure": {"cell": {"a": 13.695, "b": 6.025, "c": 6.037, "beta": 115.1}, "sites": [["Ag", "4c", 0.247, 0, 0.3164], ["Hg", "2a", 0, 0.5451, 0], ["Sn", "2b", 0, 0.0584, 0.5], ["Te", "4c", 0.1405, 0.7852, 0.8666], ["S", "4c", 0.1143, 0.2687, 0.3588]], "relaxed_in": "r²SCAN+rVV10", "starting_structure": "a calculated one from the Open Quantum Materials Database"}, "ground_state": {"method": "r²SCAN+rVV10", "program": "dft", "energy_above_hull_meV_per_atom": 59, "magnetic_order": "none"}, "notes_on_the_results": {"notes": ["The numbers that follow are only as calculated, and are too unsure to count as results. In r²SCAN+rVV10 the least direct gap is only 0.25 eV, under our limit of 0.3 eV, below which the response to a field may not be converged.", "Piezoelectric stress coefficients, with x along a and y in the plane of a and b: e₁₄ = −0.18, e₁₆ = 0.30, e₂₁ = 0.11, e₂₂ = −0.06, e₂₃ = −0.30, e₂₅ = −0.13, e₃₄ = −0.05 and e₃₆ = −0.22 C/m². Strain coefficients, for a free crystal, as calculated but too unsure to count: d₁₄ = −10.8, d₁₆ = 16.0, d₂₁ = 4.9, d₂₂ = 1.2, d₂₃ = −8.2, d₂₅ = −5.1, d₃₄ = −2.2 and d₃₆ = −11.2 pC/N.", "Elastic constants, with the atoms free and no field: C₁₁ = 61.1, C₁₂ = 38.7, C₁₃ = 31.6, C₂₂ = 50.8, C₂₃ = 37.8, C₃₃ = 57.8, C₄₄ = 18.8, C₅₅ = 11.7, C₆₆ = 19.7, C₁₅ = −4.2, C₂₅ = 1.0, C₃₅ = 5.6 and C₄₆ = 1.1 GPa.", "The longitudinal e is largest in size along (x, y, z) = (−0.77, 0.56, 0.31), at +0.35 C/m². Of that, −0.70 comes from the electrons with the atoms held, and +1.05 from the atoms' shifts.", "A plate's most nearly longitudinal thickness vibration has a coupling k² of up to 1.3%, with the plate's normal along (x, y, z) = (−0.78, 0.53, 0.34). Along it, the static permittivity with the cell held is 15.5, and the stiffness against stretching is 67 GPa. A shear thickness vibration's k² is up to 6.1%, with the normal along (x, y, z) = (−0.91, 0.00, 0.41). Its motion is along (x, y, z) = (0.00, 1.00, 0.00), with an e of 0.40 C/m² in size and a stiffness at zero field of 18.7 GPa. The static permittivity along that normal is 14.5.", "In a film that its substrate holds in the plane, the transverse coefficient e₃₁,f, which is the charge on its faces for a stretch in the plane, is up to 0.44 C/m² in size, with the film's normal along (x, y, z) = (−0.72, 0.62, 0.31). With that normal, e₃₁,f is −0.44 C/m² for a stretch along (x, y, z) = (0.37, 0.72, −0.58), against −0.36 for one across that. Of the −0.44, +0.57 comes from the electrons with the atoms held, and −1.01 from the atoms' shifts. The harvesting figure e₃₁,f²/ε is up to 1.4 GPa, with the normal along (x, y, z) = (−0.73, 0.61, 0.31), where the film's relative permittivity is 16.1.", "In size, the largest longitudinal d is 10.2 pC/N, along (x, y, z) = (−0.76, 0.59, 0.28). The largest voltage coefficient g of a plate with electrodes on its faces, which is d over the free crystal's permittivity, both along its normal, is 70.4 mV m/N, along (x, y, z) = (−0.78, 0.56, 0.27). The largest shear coefficient of any cut is 21.1 pC/N in size, with the field along (x, y, z) = (−0.90, 0.00, 0.43), and the shear in a plane that contains the field. The hydrostatic coefficient is too unsure to count as a result, since a small error in the forces would change it by more than a quarter. For a field along the polar axis, in whichever sense gives the larger result, the least of the three principal strain coefficients is −5.4 pC/N.", "Those oversensitive figures came out as follows: the hydrostatic coefficient 2.1 pC/N."]}, "run_times": {"this_property": ["r²SCAN+rVV10 finite-difference Γ-point phonons with their ground state (8 atoms, 200 k-points): 3.4 min on 16 vCPUs (AMD EPYC).", "r²SCAN DFPT permittivity and Born charges with their ground state (8 atoms, 200 k-points, 600-point k-mesh for the density and further k-points of its own for the field's response): 2.8 min on 16 vCPUs (AMD EPYC).", "r²SCAN+rVV10 single point with Berry-phase polarisation, 9 runs (8 atoms, 8×8×8 k-mesh): 57 s to 1.8 min each on 16 vCPUs (AMD EPYC), summing to 12 min.", "Together these used 4.9 vCPU-hours."]}}